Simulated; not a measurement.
{"formula": "Sr3LaAg4", "space_group": "P4/mmm", "property": "electric field gradients and quadrupole couplings", "method": {"name": "r²SCAN", "program": "dft", "known_error": "In our tests on 74 crystals, 83 quadrupole couplings of various elements lay typically 10% from the measured ones, and within 25% four times in five, though small ones can be far off."}, "notes": ["The gradients are for atoms at rest. Vzz is the tensor's principal value of largest size. A coupling is the size of eQVzz/h, for the isotope's tabulated quadrupole moment Q (Stone, IAEA, INDC(NDS)-0833, 2021). A site's number counts its element's sites in the structure's order."], "caution": "Some of these results are doubtful; see the notes after them.", "structure": {"cell": {"a": 3.882, "c": 15.512}, "sites": [["Sr", "1a", 0, 0, 0], ["Sr", "2g", 0, 0, 0.2523], ["La", "1b", 0, 0, 0.5], ["Ag", "2h", 0.5, 0.5, 0.1246], ["Ag", "2h", 0.5, 0.5, 0.3879]], "relaxed_in": "r²SCAN", "starting_structure": "a calculated one from the Alexandria database"}, "values": {"sites": {"Sr1": {"Vzz_1e21_V_per_m2": -0.47, "asymmetry": 0.0, "isotope": "87Sr", "quadrupole_coupling_size_MHz": 3.49, "highest_NQR_line_MHz": 0.582}, "Sr2": {"Vzz_1e21_V_per_m2": -0.69, "asymmetry": 0.0, "isotope": "87Sr", "quadrupole_coupling_size_MHz": 5.08, "highest_NQR_line_MHz": 0.846}, "La": {"Vzz_1e21_V_per_m2": 1.09, "asymmetry": 0.0, "Vzz_axis": "along c", "isotope": "139La", "quadrupole_coupling_size_MHz": 5.43, "highest_NQR_line_MHz": 1.16}, "Ag1": {"Vzz_1e21_V_per_m2": 1.26, "asymmetry": 0.0}, "Ag2": {"Vzz_1e21_V_per_m2": -2.24, "asymmetry": 0.0}}}, "ground_state": {"method": "r²SCAN", "program": "dft", "energy_above_hull_meV_per_atom": 44, "magnetic_order": "none"}, "notes_on_the_results": {"notes": ["At La, a coarser mesh of k-points changes the gradient by 21%.", "At Sr1, Sr2, Ag1 and Ag2, a coarser mesh of k-points may change the gradient by up to a quarter, or by 0.04 × 10²¹ V/m² where it is small."]}, "run_times": {"this_property": ["r²SCAN single point with electric field gradients (8 atoms, 1,734 k-points): 16 s on 16 vCPUs (AMD EPYC).", "r²SCAN single point with electric field gradients (8 atoms, 768 k-points): 29 s on 4 vCPUs (AMD EPYC).", "Together these used 6.2 vCPU-minutes."]}}